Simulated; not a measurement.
{"formula": "C8H16N6O6S2", "space_group": "P-1", "property": "effective masses", "method": {"name": "r²SCAN+rVV10 without spin–orbit coupling or phonons, as the bare bands' conductivity masses, averaged over each edge's carriers at 300 K", "program": "The DFT code and BoltzTraP2 26.3.1"}, "notes": ["A carrier's mass is the harmonic mean over directions.", "The distance to the next band is the least at one k-point, among the states within 0.1 eV of the edge.", "A density-of-states mass gives the effective density of states at 300 K, and can lie under the conductivity mass where a band isn't parabolic.", "Coordinates of k are in the reciprocal axes of the conventional cell.", "The remaining notes are on the crystal's structure and ground state.", "In a crystal of molecules, the gap in r²SCAN+rVV10 was typically 35 to 45% narrower than by G₀W₀ in our tests."], "values": {"electron_mass_mₑ": 6.9, "electron_masses_by_direction_mₑ": {"at 4° from b": 2.6, "at 13° from [101]": 31, "along [10−1]": 43}, "electron_density_of_states_mass_mₑ": 7.5, "effective_density_of_conduction_states_at_300_K_per_cm3": 5.2e+20, "conduction_bottom_at": "zone-boundary point k = (0.5, 0, 0)", "distance_to_the_next_conduction_band_eV": 0.54, "hole_mass_mₑ": 13, "hole_masses_by_direction_mₑ": {"at 16° from the normal to the ac plane": 7.7, "at 20° from [111]": 16, "at 16° from the normal to the bc plane": 25}, "hole_density_of_states_mass_mₑ": 11, "effective_density_of_valence_states_at_300_K_per_cm3": 9.6e+20, "valence_top_at": "zone-boundary point k = (0.5, 0.5, 0)", "distance_to_the_next_valence_band_eV": 0.01}, "structure": {"cell": {"a": 6.752, "b": 6.916, "c": 7.837, "alpha": 84.89, "beta": 71.75, "gamma": 85.64}, "sites": [["C", "2i", 0.0655, 0.1056, 0.1111], ["C", "2i", 0.1306, 0.851, 0.9096], ["C", "2i", 0.1969, 0.9573, 0.0216], ["C", "2i", 0.408, 0.3098, 0.6667], ["H", "2i", 0.0999, 0.3909, 0.7817], ["H", "2i", 0.152, 0.2708, 0.5895], ["H", "2i", 0.2313, 0.734, 0.8407], ["H", "2i", 0.3, 0.7676, 0.4975], ["H", "2i", 0.3493, 0.9258, 0.0382], ["H", "2i", 0.3673, 0.4147, 0.9115], ["H", "2i", 0.3752, 0.603, 0.2251], ["H", "2i", 0.4906, 0.2033, 0.4207], ["O", "2i", 0.0052, 0.7475, 0.5784], ["O", "2i", 0.1667, 0.4472, 0.1474], ["O", "2i", 0.3558, 0.1695, 0.2492], ["N", "2i", 0.2046, 0.3114, 0.6883], ["N", "2i", 0.4557, 0.7579, 0.4804], ["N", "2i", 0.473, 0.3734, 0.795], ["S", "2i", 0.1527, 0.2525, 0.2442]], "relaxed_in": "r²SCAN+rVV10", "starting_structure": "a measured one from the Crystallography Open Database"}, "ground_state": {"method": "r²SCAN+rVV10", "program": "dft", "energy_above_hull_meV_per_atom": 109, "magnetic_order": "none"}, "notes_on_the_results": {"on_the_method": {"known_error": "We have no test on crystals of molecules or on bands as narrow as its electrons' and holes', whose masses depend strongly on the functional, and whose real carriers often hop as small polarons."}}, "run_times": {"this_property": ["r²SCAN+rVV10 single point with band energies, 4 runs (38 atoms, 36 k-points): from 10 s (bands at 86 k-points) to 24 s (bands at 320 k-points) on 16 vCPUs (AMD EPYC), summing to 69 s.", "BoltzTraP2, band interpolation and Boltzmann transport (38 atoms, 9 bands, 347 irreducible k-points): 4 s on 4 vCPUs (AMD EPYC).", "Together these used 19 vCPU-minutes."]}}